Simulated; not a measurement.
{"formula": "Y3Cu2Ag4", "space_group": "C2/m", "property": "plasma frequency and Fermi velocity", "method": {"name": "r²SCAN", "program": "The DFT code and BoltzTraP2 26.3.1", "known_error": "In our tests on 28 metals, its plasma frequencies missed the measured ones by 13% in the median and were mostly too high, most of all in the magnets Fe and FeSn, at 1.7 and 2.6 times the measured."}, "notes": ["BoltzTraP2 interpolated the bands from 2378 irreducible k-points. The sums over the Fermi surface are at 300 K, without spin–orbit coupling. The plasma frequency is Drude's, unscreened. All electrons are taken to have one mean free path λ, which isn't calculated. Correlations that make electrons heavier are left out."], "structure": {"cell": {"a": 10.584, "b": 4.44, "c": 8.793, "beta": 115.75}, "sites": [["Y", "2a", 0, 0, 0], ["Y", "4i", 0.3201, 0, 0.3556], ["Cu", "4i", 0.4111, 0, 0.739], ["Ag", "4i", 0.03, 0, 0.3633], ["Ag", "4i", 0.2778, 0, 0.9291]], "relaxed_in": "r²SCAN", "starting_structure": "a calculated one from the Alexandria database"}, "values": {"plasma_frequency_eV": 4.4, "rms_fermi_velocity_1e5_m_per_s": 4.76, "resistivity_times_mean_free_path_1e-16_ohm_m2": 13.3, "lowest_plasma_frequency_eV": 3.05, "highest_plasma_frequency_eV": 5.17, "resistivity_times_mean_free_path_along_best_axis_1e-16_ohm_m2": 10.6, "resistivity_times_mean_free_path_along_worst_axis_1e-16_ohm_m2": 24.4}, "ground_state": {"method": "r²SCAN", "program": "dft", "energy_above_hull_meV_per_atom": 65, "magnetic_order": "none"}, "notes_on_the_results": {"notes": ["The plasma frequency is 5.17 eV along b, 4.70 at 17° from c and 3.05 at 17° from the normal to the bc plane, with a root mean square of 4.40. On their own k-mesh, these sums have 0.68 states per eV and atom at the Fermi level.", "The resistivity times λ is 10.6 × 10⁻¹⁶ Ω m² along b, 11.1 at 19° from c and 24.4 at 19° from the normal to the bc plane, with a harmonic mean of 13.3."]}, "run_times": {"this_property": ["r²SCAN single point with band energies, 9 runs (9 atoms, 240 k-points): from 12 s (bands at 124 k-points) to 27 s (bands at 793 k-points) on 16 vCPUs (AMD EPYC), summing to 3.1 min.", "BoltzTraP2, band interpolation and Boltzmann transport, 4 runs (9 atoms, 7 bands): from 4 s (124 irreducible k-points) to 26 s (2,378 irreducible k-points) on 4 vCPUs (Intel Xeon), summing to 42 s.", "Together these used 53 vCPU-minutes."]}}